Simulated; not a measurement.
{"formula": "SrCaMgP2", "space_group": "Cmc2_1", "property": "phonon spectrum", "method": {"name": "harmonic phonons by finite displacements in r²SCAN+rVV10", "program": "The DFT code for the forces and phonopy 4.13 for the interpolation, with our own scripts for the force constants and sums", "known_error": "In our tests of r²SCAN on insulators without moments, the highest optical frequency at Γ, without any longitudinal shift, was typically 1.3% from the measured one (91 crystals) and the entropy at 298 K 1.2% (62), with nine in ten within about 6 and 4%, but one soft polar mode was 30% too low."}, "notes": ["The force constants are from frozen waves at 6 distinct wavevectors, on a superlattice that is at least 8 Å across.", "The LO–TO splitting is from Born charges and ε∞ found by perturbation theory with r²SCAN.", "The optical frequencies at Γ are without the shift of the longitudinal modes.", "On a superlattice under 10 Å across the displacements may be off by 5% or more, since it has few of the long waves on which they rest.", "The sums over the modes are given whether or not the crystal survives to each temperature, and leave out anharmonicity and thermal expansion.", "An instability between the calculated wavevectors could be missed, as could a weak one to a uniform strain.", "The Debye temperature is that of a Debye spectrum with the same mean frequency, and can lie far from the usual one, which rests on the sound waves.", "The dispersion's lines are in the reciprocal axes of the conventional cell, and run from Γ up to the wave that doubles the primitive cell. A point with * is interpolated, which is least sure for the lowest branches, and can make a real mode imaginary. At ζ = 0 the longitudinal modes have their shift for that direction. On a superlattice under 10 Å across, a low mode with * can be off by half or more, as one was in our test of HfVGe.", "Wavevectors q are in the reciprocal axes of the conventional cell. After ≡ comes the shortest equivalent one.", "The remaining notes are on the crystal's structure and ground state.", "The gap in r²SCAN+rVV10 is typically 20 to 30% too narrow, by our tests."], "values": {"has_imaginary_modes": false, "highest_frequency_cm-1": 394, "optical_frequencies_at_gamma_cm-1": [91, 93, 104, 107, 115, 146, 150, 166, 169, 179, 185, 195, 202, 207, 208, 213, 234, 243, 249, 250, 266, 280, 294, 314, 334, 352, 352], "highest_longitudinal_frequency_at_gamma_cm-1": 394, "frequencies_at_zone_boundary_cm-1": {"q = (1, 0, 1/2) ≡ (0, 1, 1/2)": [45, 45, 82, 82, 106, 106, 124, 124, 148, 148, 174, 174, 185, 185, 193, 193, 199, 199, 225, 225, 235, 235, 253, 253, 315, 315, 338, 338, 352, 352], "q = (0, 0, 1/2)": [52, 52, 76, 76, 84, 84, 128, 128, 144, 144, 170, 170, 188, 188, 193, 193, 201, 201, 225, 225, 234, 234, 269, 269, 312, 312, 333, 333, 352, 352], "q = (1, 0, 0) ≡ (0, 1, 0)": [61, 66, 71, 77, 95, 101, 104, 110, 124, 155, 158, 170, 184, 196, 199, 200, 207, 211, 215, 234, 245, 258, 263, 271, 271, 290, 343, 351, 353, 354], "q = (1/2, 1/2, 1/2)": [61, 61, 111, 111, 117, 117, 136, 136, 144, 144, 174, 174, 188, 188, 207, 207, 214, 214, 240, 240, 264, 264, 268, 268, 283, 283, 333, 333, 342, 342], "q = (1/2, 1/2, 0)": [82, 84, 102, 109, 112, 120, 130, 138, 143, 160, 174, 178, 179, 188, 192, 217, 221, 221, 225, 245, 247, 256, 258, 267, 276, 290, 326, 336, 344, 354]}, "dispersion_cm-1": {"(ζ, 0, 0)": {"ζ = 0": [0, 0, 0, 91, 93, 104, 111, 115, 146, 150, 166, 169, 179, 185, 195, 203, 207, 208, 213, 243, 249, 250, 266, 279, 280, 294, 314, 334, 352, 394], "ζ = 1/2*": [82, 84, 102, 108, 113, 119, 130, 138, 143, 160, 174, 178, 180, 187, 193, 218, 220, 221, 225, 244, 249, 255, 258, 267, 277, 290, 327, 332, 348, 352], "ζ = 1": [61, 66, 71, 77, 95, 101, 104, 110, 124, 155, 158, 170, 184, 196, 199, 200, 207, 211, 215, 234, 245, 258, 263, 271, 271, 290, 343, 351, 353, 354]}, "(0, ζ, 0)": {"ζ = 0": [0, 0, 0, 91, 93, 104, 107, 115, 146, 150, 169, 179, 185, 185, 200, 202, 207, 208, 213, 234, 246, 249, 265, 266, 284, 295, 334, 352, 352, 356], "ζ = 1/2*": [34, 40, 57, 86, 94, 98, 104, 113, 143, 152, 167, 170, 181, 193, 199, 201, 207, 209, 214, 234, 246, 253, 264, 269, 279, 291, 339, 351, 353, 355], "ζ = 1": [61, 66, 71, 77, 95, 101, 104, 110, 124, 155, 158, 170, 184, 196, 199, 200, 207, 211, 215, 234, 245, 258, 263, 271, 271, 290, 343, 351, 353, 354]}, "(0, 0, ζ)": {"ζ = 0": [0, 0, 0, 93, 98, 104, 107, 115, 146, 150, 166, 169, 179, 195, 196, 202, 207, 211, 215, 234, 243, 250, 258, 280, 294, 314, 315, 345, 352, 352], "ζ = 1/4*": [38, 42, 44, 88, 90, 99, 112, 116, 150, 153, 153, 177, 186, 190, 193, 199, 206, 215, 223, 224, 232, 242, 263, 274, 307, 314, 319, 342, 352, 352], "ζ = 1/2": [52, 52, 76, 76, 84, 84, 128, 128, 144, 144, 170, 170, 188, 188, 193, 193, 201, 201, 225, 225, 234, 234, 269, 269, 312, 312, 333, 333, 352, 352]}}, "density_of_states": {"bin_width_cm-1": 20, "percent_of_modes": [0, 1, 2, 4, 5, 10, 6, 7, 6, 10, 9, 8, 8, 7, 4, 3, 5, 5, 2, 0]}, "mean_frequency_cm-1": 202, "mean_frequency_by_element_cm-1": {"Sr": 107, "Ca": 186, "Mg": 257, "P": 230}, "debye_temperature_of_the_mean_frequency_K": 387, "widest_gap_cm-1": 0, "zero_point_energy_meV_per_atom": 37.5, "vibrational_free_energy_meV_per_atom": {"50 K": 37, "100 K": 34, "200 K": 19, "298 K": -7, "600 K": -127, "1000 K": -346}, "vibrational_entropy_J_per_K_mol_atoms": {"50 K": 2.4, "100 K": 8.6, "200 K": 20.7, "298 K": 29.4, "600 K": 46.0, "1000 K": 58.5}, "isochoric_heat_capacity_J_per_K_mol_atoms": {"50 K": 5.2, "100 K": 13.4, "200 K": 20.6, "298 K": 22.8, "600 K": 24.4, "1000 K": 24.7}, "isochoric_specific_heat_at_298_K_J_per_g_K": 0.533, "mean_on_site_force_constant_N_per_m": {"Sr": 69, "Ca": 91, "Mg": 104, "P": 105}, "rms_displacement_along_one_axis_at_298_K_Å": {"Sr": 0.107, "Ca": 0.096, "Mg": 0.096, "P": 0.092}, "rms_displacement_along_one_axis_at_0_K_Å": {"Sr": 0.046, "Ca": 0.051, "Mg": 0.057, "P": 0.052}, "rms_displacement_by_axis_at_298_K_Å": {"Sr": {"a": 0.095, "b": 0.093, "c": 0.13}, "Ca": {"a": 0.092, "b": 0.108, "c": 0.087}, "Mg": {"a": 0.086, "b": 0.093, "c": 0.107}, "P": {"a": 0.082, "b": 0.089, "c": 0.105}}}, "structure": {"cell": {"a": 4.263, "b": 16.576, "c": 6.967}, "sites": [["Sr", "4a", 0, 0.2002, 0], ["Ca", "4a", 0, 0.0303, 0.3127], ["Mg", "4a", 0, 0.4048, 0.1521], ["P", "4a", 0, 0.1683, 0.5574], ["P", "4a", 0, 0.4431, 0.5201]], "relaxed_in": "r²SCAN+rVV10", "starting_structure": "a calculated one from the Open Quantum Materials Database"}, "ground_state": {"method": "r²SCAN+rVV10", "program": "dft", "energy_above_hull_meV_per_atom": 0, "magnetic_order": "none"}, "notes_on_the_results": {"notes": ["The zone's boundary is listed only where a wave doubles the cell. The softest mode there has 67% of its kinetic energy on Sr and 18% on P. Sr moves furthest.", "The spectrum has no gap wider than 6 cm⁻¹."]}, "run_times": {"this_property": ["r²SCAN+rVV10 single point, 81 runs: from 10 s (10 atoms, 128 k-points) to 30 s (20 atoms, 64 k-points) on 16 vCPUs (AMD EPYC), summing to 25 min.", "r²SCAN DFPT permittivity and Born charges with their ground state (10 atoms, 60 k-points, 270-point k-mesh for the density and further k-points of its own for the field's response): 49 s on 16 vCPUs (AMD EPYC).", "phonopy, phonon spectrum and thermal properties from given force constants (10 atoms): 3 s on 4 vCPUs (AMD EPYC).", "phonopy, phonon density of states from given force constants (10 atoms): 2 s on 4 vCPUs (AMD EPYC).", "phonopy, phonon dispersion from given force constants (10 atoms): 1 s on 4 vCPUs (AMD EPYC).", "Together these used 7.0 vCPU-hours."]}}